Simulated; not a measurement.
{"material": "amorphous Ge₃₈Te₆₂", "family": "infrared chalcogenide glasses", "design": {"base": "Te", "second": "Ge", "second_percent": 38, "third": null, "third_percent": 0, "fourth": null, "fourth_percent": 0}, "nominal_atomic_percent": {"Ge": 38.0, "Te": 62.0}, "method": "One cell of this glass, which learned potentials quenched from the melt and DFT then relaxed. One cell's values scatter about the glass's. The melts were cooled under a load, which was chosen to bring six trial glasses near their measured densities. So fast a quench leaves more disorder than a real glass has, and the composition may really crystallise or unmix. VASP then calculated the cells in r²SCAN+rVV10 at one k-point, without spin. A cell counts as relaxed if no force is over 0.15 eV/Å. A learned potential proposes how the ions follow a strain or a field, and directions in which it slides are pinned. That can leave one cell's modulus a fifth too high. The moduli are Voigt's averages, an upper bound. Neighbours are counted within 0.4 Å of the sum of their covalent radii but not across four-membered rings, and their means are over the atoms. The mean bond length averages each kind of bond's median. The formation energy is from the elements' crystals and molecules, whose runs had their own cutoff and k-meshes, with no correction. The electrons' responses are plain r²SCAN's. The spectrum is of independent electrons on a finer mesh, with the empty bands raised by HSE06's shift. Tauc's line is fitted where α is 100,000 to 400,000 per cm. The index is at 1550 nm, from that spectrum alone. The index leaves out the defects' absorption, below the Tauc gap or under 0.25 eV in r²SCAN. A nearly gapless cell's index can be a fifth from the others'.", "check_against_measurements": {"summary": "Against measurements on chalcogenide films and glasses, this method's mean error, and its root-mean-square error in a change, were: density 3% low and 4% (32 cases, and 1 with no value); Young's modulus 14% low and 20% (32 cases); index 7% high and 11% (18 cases); dielectric constant κ 4% high and 24% (8 cases, and 2 with no value); Tauc gap 22% low and 29% (27 cases). Over amorphous materials of all sorts, they were 1% high and 2% for 50 bond lengths, and 1% high and 13% for 53 coordination numbers. Between like materials the Tauc gap did no better than predicting no change. There were too few cases to judge dielectric constant κ. No formation energy or thermal conductivity was compared.", "properties": {"density": {"bar": "met", "least_change_taken_as_resolved": "10%"}, "Young's modulus": {"bar": "missed, with an error in a change of 20%, against a bar of 13% and 44% for predicting no change", "least_change_taken_as_resolved": "22%"}, "refractive index": {"bar": "missed, with an error in a change of 11%, against a bar of 3.5% and 22% for predicting no change", "least_change_taken_as_resolved": "13%"}, "mean bond length": {"bar": "missed, with an error in a change of 2.7% among films, against a bar of 2% and 22% for predicting no change", "least_change_taken_as_resolved": "4%"}, "mean coordination number": {"bar": "missed, with an error in a change of 13% (15% among films), against a bar of 10% and 69% for predicting no change", "least_change_taken_as_resolved": "17%"}}, "failed": {"Tauc gap, between like materials": "an error in a change of 29%, against a bar of 9% and 24% for predicting no change"}}, "atoms_in_the_cell": {"Ge": 38, "Te": 62}, "density_g_per_cm3": 5.553, "youngs_modulus_gpa": 22.739, "mean_coordination": 2.72, "mean_bond_length_angstrom": 2.698, "formation_energy_ev_per_atom": 0.064, "bulk_modulus_gpa": 19.516, "shear_modulus_gpa": 8.707, "failures": [], "structure_from_the_learned_potential": {"cubic_cell_side_angstrom": 14.57, "positions_angstrom": {"Ge": [[6.609, 8.219, 11.897], [0.397, 8.528, 11.93], [10.051, 5.473, 13.175], [3.67, 8.299, 14.004], [5.644, 1.106, 8.685], [9.031, 9.98, 7.161], [14.305, 13.893, 4.009], [0.571, 11.695, 9.201], [12.182, 7.844, 2.715], [3.638, 3.904, 6.453], [12.362, 3.925, 7.556], [13.866, 5.071, 10.849], [8.544, 6.688, 4.449], [8.834, 4.147, 4.332], [1.802, 7.926, 6.671], [0.247, 5.441, 14.338], [5.896, 5.009, 6.616], [5.165, 4.705, 12.6], [12.033, 11.478, 2.413], [4.603, 12.416, 14.228], [4.62, 11.326, 10.603], [2.732, 6.444, 10.067], [10.517, 0.226, 2.48], [5.375, 0.268, 4.726], [10.881, 6.93, 7.876], [1.693, 6.135, 3.276], [7.891, 12.441, 9.741], [2.282, 1.88, 3.079], [9.69, 8.671, 0.132], [2.801, 14.52, 1.537], [13.064, 0.713, 1.088], [9.38, 2.005, 1.098], [2.06, 14.569, 11.648], [8.359, 9.136, 3.685], [14.131, 0.645, 7.618], [10.714, 1.625, 12.428], [5.061, 8.377, 5.418], [11.21, 13.01, 8.888]], "Te": [[4.576, 7.39, 7.774], [5.154, 1.318, 1.577], [2.81, 8.891, 4.312], [3.105, 4.125, 2.063], [12.791, 6.616, 12.914], [4.062, 1.475, 12.305], [7.892, 2.405, 8.4], [13.768, 8.875, 6.109], [7.195, 2.515, 5.704], [6.602, 10.456, 5.131], [6.447, 13.428, 1.563], [1.335, 5.088, 5.848], [10.555, 9.957, 4.689], [12.478, 6.058, 5.964], [5.917, 6.217, 4.106], [5.434, 13.599, 7.154], [6.411, 11.25, 12.707], [14.294, 1.942, 3.713], [3.704, 12.825, 3.639], [13.965, 11.045, 11.418], [2.5, 10.304, 8.223], [13.708, 5.51, 2.377], [9.337, 8.322, 12.167], [14.182, 9.582, 3.496], [11.272, 1.754, 6.535], [12.132, 14.01, 13.374], [7.575, 3.614, 2.094], [11.403, 3.268, 14.546], [8.378, 7.022, 7.08], [1.494, 12.63, 5.457], [1.977, 4.872, 12.084], [13.223, 12.042, 7.427], [3.665, 2.898, 8.958], [14.463, 1.404, 12.059], [5.783, 6.819, 14.348], [8.322, 13.796, 3.762], [1.798, 14.08, 9.075], [0.151, 7.299, 9.459], [3.044, 1.502, 5.563], [5.952, 14.295, 10.913], [11.035, 4.936, 9.601], [1.402, 7.735, 0.576], [12.219, 9.398, 0.421], [11.842, 13.387, 4.647], [9.108, 12.976, 7.356], [2.267, 12.301, 12.91], [6.421, 5.829, 10.471], [0.629, 2.046, 0.054], [0.144, 3.233, 8.451], [11.141, 3.015, 3.989], [10.256, 12.819, 0.558], [11.116, 9.208, 8.975], [8.249, 1.052, 13.497], [6.769, 10.06, 9.266], [12.098, 0.829, 9.433], [14.408, 12.9, 1.577], [7.75, 3.677, 12.152], [9.551, 6.307, 1.161], [10.213, 11.882, 10.993], [3.27, 8.865, 11.434], [3.846, 10.322, 1.075], [7.81, 10.037, 1.283]]}}, "structure_relaxed_by_dft": {"cubic_cell_side_angstrom": 14.722, "positions_angstrom": {"Ge": [[6.598, 8.408, 12.062], [0.384, 8.638, 12.025], [10.172, 5.478, 13.251], [3.64, 8.484, 14.298], [5.837, 1.037, 8.815], [9.167, 10.107, 7.259], [14.419, 13.991, 3.957], [0.545, 11.95, 9.306], [12.242, 7.793, 2.687], [3.77, 3.737, 6.729], [12.408, 4.017, 7.487], [14.046, 5.144, 10.832], [8.543, 6.703, 4.495], [9.059, 4.187, 4.272], [1.889, 8.405, 6.859], [0.157, 5.386, 14.324], [5.978, 4.99, 6.716], [5.19, 4.853, 12.953], [12.181, 11.48, 2.304], [4.505, 12.63, 14.483], [4.748, 11.703, 10.848], [2.791, 6.658, 10.253], [10.594, 0.116, 2.445], [5.378, 0.404, 4.889], [11.085, 7.044, 7.872], [1.361, 6.201, 3.151], [8.044, 12.544, 9.778], [2.296, 1.887, 3.126], [9.818, 8.722, 0.073], [2.885, 14.605, 1.646], [13.135, 0.631, 1.023], [9.514, 1.975, 1.035], [2.097, 0.023, 11.831], [8.632, 9.179, 3.789], [14.33, 0.581, 7.557], [10.539, 1.437, 12.382], [5.153, 8.379, 5.563], [11.366, 13.313, 9.007]], "Te": [[4.611, 7.451, 7.971], [5.198, 1.27, 1.705], [2.964, 9.063, 4.472], [3.007, 4.188, 2.144], [12.863, 6.611, 12.88], [4.11, 1.397, 12.559], [8.031, 2.441, 8.542], [14.031, 9.166, 6.206], [7.395, 2.613, 5.787], [6.743, 10.433, 5.119], [6.508, 13.507, 1.748], [1.437, 4.97, 6.363], [10.746, 10.012, 4.98], [12.656, 6.129, 5.927], [5.924, 6.198, 4.193], [5.581, 13.728, 7.213], [6.351, 11.329, 13.02], [14.421, 1.892, 3.681], [3.888, 13.009, 3.768], [14.052, 11.099, 11.44], [2.542, 10.648, 8.287], [13.631, 5.462, 2.121], [9.338, 8.577, 12.262], [14.353, 9.399, 3.489], [11.507, 1.769, 6.47], [12.198, 14.156, 13.438], [7.736, 3.567, 2.097], [11.412, 3.21, 14.36], [8.539, 7.127, 7.131], [1.504, 12.781, 5.418], [1.956, 4.847, 12.005], [13.328, 12.291, 7.518], [3.855, 2.762, 9.251], [14.582, 1.418, 12.154], [5.876, 7.126, 14.555], [8.414, 14.039, 3.812], [1.825, 14.302, 9.208], [0.226, 7.441, 9.557], [2.992, 1.466, 5.667], [6.282, 14.292, 10.983], [11.191, 5.043, 9.589], [1.377, 7.607, 0.653], [12.384, 9.373, 0.384], [11.911, 13.494, 4.568], [9.227, 13.244, 7.48], [2.226, 12.461, 13.066], [6.402, 5.851, 10.712], [0.499, 2.013, 0.052], [0.141, 3.4, 8.377], [11.413, 3.107, 3.942], [10.4, 12.885, 0.539], [11.342, 9.313, 8.988], [8.193, 0.952, 13.746], [6.719, 10.299, 9.355], [12.37, 1.038, 9.443], [14.453, 12.964, 1.51], [7.655, 3.696, 12.295], [9.715, 6.357, 1.087], [10.316, 12.128, 11.087], [3.218, 9.04, 11.696], [3.689, 10.533, 1.196], [8.113, 10.172, 1.45]]}}, "run_times": ["melt and quench on a learned NEP in LAMMPS, and an anneal on PET-MAD-S 1.6, 6 runs (100 atoms): 1,000 to 1,334 s each on 4 vCPUs (AMD EPYC).", "r²SCAN+rVV10 relaxation in VASP, 4 runs (100 atoms): 1,297 to 2,132 s each on 16 vCPUs (AMD EPYC).", "r²SCAN response to a field in VASP, 2 runs (100 atoms): 1,858 to 4,070 s each on 16 vCPUs (AMD EPYC, Intel Xeon).", "r²SCAN+rVV10 force constants in VASP, 2 runs (100 atoms): 521 to 628 s each on 16 vCPUs (Intel Xeon).", "r²SCAN+rVV10 elastic constants in VASP, 4 runs (100 atoms): 1,036 to 1,435 s each on 16 vCPUs (AMD EPYC, Intel Xeon).", "HSE06 levels in VASP, 3 runs (100 atoms): 159 to 237 s each on 16 vCPUs (AMD EPYC, Intel Xeon).", "r²SCAN optical spectrum in VASP, 3 runs (100 atoms): 404 to 570 s each on 16 vCPUs (AMD EPYC, Intel Xeon).", "r²SCAN response to a field in VASP, with no result: 85 s on 16 vCPUs (Intel Xeon)."]}